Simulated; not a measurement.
{"formula": "La3Cu2Zn2P4", "space_group": "P-3m1", "property": "plasma frequency and Fermi velocity", "method": {"name": "r²SCAN", "program": "The DFT code and BoltzTraP2 26.3.1", "known_error": "In our tests on 28 metals, its plasma frequencies missed the measured ones by 13% in the median and were mostly too high, most of all in the magnets Fe and FeSn, at 1.7 and 2.6 times the measured."}, "notes": ["BoltzTraP2 interpolated the bands from 296 irreducible k-points. The sums over the Fermi surface are at 300 K, without spin–orbit coupling. The plasma frequency is Drude's, unscreened. All electrons are taken to have one mean free path λ, which isn't calculated. Correlations that make electrons heavier are left out."], "values": {"plasma_frequency_eV": 3.01, "rms_fermi_velocity_1e5_m_per_s": 3.17, "resistivity_times_mean_free_path_1e-16_ohm_m2": 19.1, "lowest_plasma_frequency_eV": 1.93, "highest_plasma_frequency_eV": 3.42, "resistivity_times_mean_free_path_along_best_axis_1e-16_ohm_m2": 15.5, "resistivity_times_mean_free_path_along_worst_axis_1e-16_ohm_m2": 35.2}, "structure": {"cell": {"a": 4.033, "c": 15.585}, "sites": [["La", "1a", 0, 0, 0], ["La", "2c", 0, 0, 0.2724], ["Cu", "2d", "1/3", "2/3", 0.137], ["Zn", "2d", "1/3", "2/3", 0.5606], ["P", "2d", "1/3", "2/3", 0.3991], ["P", "2d", "1/3", "2/3", 0.8612]], "relaxed_in": "r²SCAN", "starting_structure": "a calculated one from the Alexandria database"}, "ground_state": {"method": "r²SCAN", "program": "dft", "energy_above_hull_meV_per_atom": 87, "magnetic_order": "none"}, "notes_on_the_results": {"notes": ["The plasma frequency is 3.42 eV in the ab plane and 1.93 along c, with a root mean square of 3.01. On their own k-mesh, these sums have 0.69 states per eV and atom at the Fermi level.", "The resistivity times λ is 15.5 × 10⁻¹⁶ Ω m² in the ab plane and 35.2 along c, with a harmonic mean of 19.1."]}, "run_times": {"this_property": ["r²SCAN single point with band energies (11 atoms, 225 k-points, bands at 49 k-points): 17 s on 4 vCPUs (AMD EPYC).", "r²SCAN single point with band energies, 4 runs (11 atoms, 225 k-points): from 15 s (bands at 132 k-points) to 21 s (bands at 320 k-points) on 16 vCPUs (AMD EPYC), summing to 72 s.", "BoltzTraP2, band interpolation and Boltzmann transport, 3 runs (11 atoms, 5 bands): from 2 s (132 irreducible k-points) to 3 s (296 irreducible k-points) on 4 vCPUs (AMD EPYC), summing to 8 s.", "Together these used 21 vCPU-minutes."]}}